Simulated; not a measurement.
{"formula": "Tl2Rh2PuO6", "space_group": "C2/m", "property": "magnetic ground state among collinear orders", "method": {"name": "r²SCAN", "program": "dft", "known_error": "On compounds of Ce, Yb and the actinides in our tests, it told rightly whether a magnet has a net moment or is an antiferromagnet in 29 of 41, and gave moments to 30 of 43 that have no magnetic order."}, "notes": ["The moments are spins alone, and a site's is that within a sphere whose radius is about 0.4 of its atom's shortest bond.", "A label such as O1 counts that element's sites, in the structure's order.", "The values with spin–orbit coupling rest on a further run, with no atom moved and the spins started along c. All the others leave it out. A small change in an actinide's spin doesn't show that the coupling matters little.", "A partly filled 5f shell has several states in r²SCAN, and a calculation can end in one that is up to 0.1 eV per atom above the lowest, with another gap and another ranking of the magnetic orders.", "The moments on plutonium are the spins alone, without the orbital moment, which opposes the spin and is usually as large or larger. The real moments on plutonium, and their order, may be quite different, or they may vanish.", "r²SCAN puts the filled 5f levels of plutonium too high and the empty ones too low, so the real gap may be much wider than r²SCAN's, as it was by 1.5 to 2 eV in our tests of three dioxides."], "caution": "Some of these results are doubtful; see the notes after them.", "structure": {"cell": {"a": 5.416, "b": 9.639, "c": 6.616, "beta": 89.97}, "sites": [["Tl", "4g", 0, 0.3351, 0], ["Rh", "4h", 0, 0.3344, 0.5], ["Pu", "2c", 0, 0, 0.5], ["O", "4i", 0.3594, 0, 0.6675], ["O", "8j", 0.1734, 0.1791, 0.3378]], "relaxed_in": "r²SCAN", "starting_structure": "a calculated one from the Alexandria database"}, "values": {"magnetic_order": "antiferromagnetic", "kind_of_order_is_decided_in_this_method": false, "net_moment_μB_per_formula_unit": 0.0, "site_moments_μB": {"Pu": [3.62, -3.62], "O1": [0.05, -0.05], "O2": [0.04, -0.04]}, "with_spin_orbit": {"sizes_of_spin_moments_μB": {"Pu": 3.41}}, "without_it_on_the_same_k_points": {"sizes_of_spin_moments_μB": {"Pu": 3.61}}, "list_of_orders": [{"order": "the ground state's order (spins opposed in none of the Pu–Pu pairs at 5.42 Å, all at 5.53 Å and none at 6.62 Å)", "energy_meV_per_magnetic_atom": -2.2}, {"order": "spins opposed in none of the Pu–Pu pairs at 5.42 Å, all at 5.53 Å and all at 6.62 Å", "energy_meV_per_magnetic_atom": -2.2}, {"order": "spins opposed in all of the Pu–Pu pairs at 5.42 Å, half at 5.53 Å and none at 6.62 Å", "energy_meV_per_magnetic_atom": -1.7}, {"order": "spins opposed in all of the Pu–Pu pairs at 5.42 Å, half at 5.53 Å and all at 6.62 Å", "energy_meV_per_magnetic_atom": -1.2}, {"order": "parallel spins", "energy_meV_per_magnetic_atom": 0}]}, "ground_state": {"method": "r²SCAN", "program": "dft", "energy_above_hull_meV_per_atom": 58}, "notes_on_the_results": {"notes": ["By their coarse meshes of k-points, the list's energies can be several meV off.", "The magnetic order is undecided, since the lowest states are too close to rank with confidence. One of them has a net moment of 4.0 μB per formula unit, and the values are for another. Spins are parallel out to 5.42 Å, and opposed in all of the Pu–Pu pairs at 5.53 Å and in none at 6.62 Å. The spins form alternating (010) layers, 4.8 Å apart.", "This is the lowest state found from nine collinear starts. The list's distances and energies, per Pu, are from rougher runs with fewer k-points, on the structure relaxed from parallel spins. With the full k-points, and relaxed only where that promised a gain, this state lies 2.7 meV per Pu below parallel spins. Relaxing this order promised next to no gain, so its structure is the one to which the parallel start relaxed. The list leaves out further states, from −0.3 up."]}}